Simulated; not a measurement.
{"formula": "K2Ca2BiP", "space_group": "P4mm", "property": "refractive index and optical absorption", "method": {"name": "r²SCAN+rVV10 by independent particles, moved to HSE06's gap, without excitons, local fields, phonons or spin–orbit coupling", "program": "dft", "known_error": "In our tests on 54 crystals with direct gaps over 1.2 eV, it missed the refractive index measured below the gap by 3% on average, while Abbe numbers were about a quarter too high, and absorption near the edge was often only half the measured."}, "notes": ["If p, d or f levels of Bi form a band edge, spin–orbit coupling mixes them, which can shrink the spread between polarisations.", "The onsets share the error of HSE06's gap. In our tests on 56 compounds of Tl, Pb or Bi, HSE06 without spin–orbit coupling missed the measured gap by 0.5 eV on average, and was usually too wide.", "The remaining notes are on the crystal's structure and ground state.", "Without spin–orbit coupling, the gap in r²SCAN+rVV10 of a compound of Pb, Bi or Po can be far wider than the real one, as it is in PbTe and Bi₂Te₃.", "With spin–orbit coupling a gap in r²SCAN+rVV10 is usually too narrow, so it needn't be nearer the real one than the gap without."], "caution": "Some of these results are doubtful; see the notes after them.", "values": {"refractive_index_at_long_wavelengths": 2.49, "electronic_permittivity": 6.19, "refractive_index_at_589_nm": 2.99, "refractive_index_at_589_nm_by_polarisation": {"across c": 2.94, "along c": 3.07}, "birefringence_at_long_wavelengths": 0.023, "birefringence_at_589_nm": 0.129, "abbe_number": null, "onset_of_direct_absorption_at_1_per_μm_eV": 1.8, "onset_above_band_gap_eV": 0.14, "onset_of_direct_absorption_at_10_per_μm_eV": 2.53, "direct_absorption_at_589_nm_per_μm": 2.1, "efficiency_of_an_ideal_solar_cell_0.5_μm_thick_by_direct_absorption_percent": 23.7}, "structure": {"cell": {"a": 5.155, "c": 7.962}, "sites": [["K", "1a", 0, 0, 0], ["K", "1b", 0.5, 0.5, 0.256], ["Ca", "2c", 0.5, 0, 0.6556], ["Bi", "1a", 0, 0, 0.4255], ["P", "1b", 0.5, 0.5, 0.8239]], "relaxed_in": "r²SCAN+rVV10", "starting_structure": "a calculated one from the Open Quantum Materials Database"}, "ground_state": {"method": "r²SCAN+rVV10", "program": "dft", "energy_above_hull_meV_per_atom": 50, "magnetic_order": "none"}, "notes_on_the_results": {"notes": ["Every transition is moved up by 0.13 eV, which makes the least direct gap 1.73 eV, as in HSE06. The band gap in HSE06 is 1.66 eV, and without phonons nothing is absorbed between the two.", "The transition across r²SCAN+rVV10's least direct gap, at Γ, is allowed: its Kane energy 2|p|²/m is 2.31 eV, as a mean over polarisations (3.5 across c and 0.00 along c). That is summed over the 2 transitions within about 0.03 eV of the lowest.", "Some polarisation reaches 1 per μm at 1.76 eV, and at 2.15 eV all of them do, a spread of 0.38 eV. By axis, it is first reached at 1.76 eV across c and 2.15 eV along c.", "Up to 9 eV, the mean ε₂, smoothed by 0.1 eV, has a peak of 13 at 3.6 eV.", "Light of 589 nm lies above the direct gap, so the index there is the real part of a complex one, which we haven't tested and which can change fast with the wavelength. The mean index rises by 0.4566 from 656 to 486 nm, for an Abbe number of 4.4, which doesn't count, since the crystal absorbs at or near those wavelengths.", "Sunlight (AM1.5G) offers 23.6 mA/cm² above the band gap of 1.66 eV, of which a film 500 nm thick on a mirror, with no reflection at its front, absorbs 18.9 by direct transitions. With only the radiative loss of a perfect absorber with that gap, a film's efficiency would be 23.7%.", "Spin–orbit coupling, which is left out, narrows the least direct gap by 0.47 eV, and may move the onsets by as much. The absorption at 589 nm could then be much stronger. A solar cell's efficiency could be far from this one."]}, "run_times": {"this_property": ["HSE06 single point with band energies (6 atoms, 75 k-points, bands at 4 k-points): 18 s on 16 vCPUs (Intel Xeon).", "r²SCAN+rVV10 single point with independent-particle optics (6 atoms, 72 k-points, 76 bands, k·p interpolation between the k-points): 36 s on 4 vCPUs (Intel Xeon).", "r²SCAN+rVV10 single point with independent-particle optics (6 atoms, 72 k-points, 1 k-point for the optics, 23 empty bands): 39 s on 4 vCPUs (Intel Xeon).", "Together these used 9.8 vCPU-minutes."]}}